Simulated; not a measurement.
{"formula": "TmCrTeO6", "space_group": "P-31c", "property": "dielectric response", "method": {"name": "r²SCAN+U (U = 1 eV on Cr) finite displacements for the vibrations and the Born charges, by forces and Berry phases, and HSE06 perturbation theory for the electronic permittivity, at 0 K, in its magnetic order and averaged over that order's domains", "program": "our DFT code", "known_error": "In our tests of this method on magnetic insulators in which HSE06 gave a value, most of them with a U, the electronic permittivity was typically 5% from the measured one (12 crystals, whose mean errors reached 10%), and the static one typically 7% (15, many measured at room temperature, whose mean errors reached 21%), but no tested crystal had 4f in the core."}, "notes": ["The indices and the reflectance, at normal incidence, hold well below the gap and above the vibrations, and the polarisability is by Clausius and Mossotti's relation. A single permittivity is a mean over directions, and the single index and the reflectance follow from the mean electronic permittivity. The principal indices are listed lowest first, and the birefringence is their spread.", "Tensors have x along a and y in the plane of a and b, and a Born tensor is that of the atom at its site's listed position, with a row for each direction of the field.", "The listed frequencies are harmonic, at Γ and transverse, with each degenerate set given once. Stability away from Γ wasn't calculated.", "The values leave out spin–orbit coupling.", "The remaining notes are on the crystal's structure and ground state.", "Tm is calculated as trivalent, with its 4f electrons held in the core, so their moment and levels are left out. Its PAW file is pslibrary's, regenerated with an added f projector that was set by agreement with VASP.", "Tm's empty 4f level may really lie below the conduction band, and narrow the gap.", "In our tests on oxides, the gap in r²SCAN with a U missed measured ones by 0.5 eV on average, and was about as often too wide as too narrow.", "The ground state's values with spin–orbit coupling are our DFT code's without it, plus the changes that VASP finds in r²SCAN+U, since our DFT code can't add it with our PAW files that hold 4f electrons in the core.", "r²SCAN+U can choose the wrong magnetic order, or give one to a crystal that really has none."], "caution": "Some of these results are doubtful; see the notes after them.", "values": {"static_permittivity": 11.6, "electronic_permittivity": 3.82, "ionic_permittivity": 7.83, "refractive_index": 1.95, "principal_refractive_indices": [1.845, 2.006, 2.006], "birefringence": 0.161, "reflectance_below_the_gap": 0.104, "electronic_polarisability_Å3_per_formula_unit": 12.4, "static_permittivity_tensor": [[12.2, 0, 0], [0, 12.2, 0], [0, 0, 10.6]], "electronic_permittivity_tensor": [[4.02, 0, 0], [0, 4.02, 0], [0, 0, 3.4]], "born_charges_e": [{"site": "Tm", "mean": 4.3, "tensor": [[4.03, -0.14, 0], [0.14, 4.03, 0], [0, 0, 4.82]]}, {"site": "Cr", "mean": 2.94, "tensor": [[3.41, 0, 0], [0, 3.41, 0], [0, 0, 1.99]]}, {"site": "Te", "mean": 5.06, "tensor": [[5.61, 0, 0], [0, 5.61, 0], [0, 0, 3.95]]}, {"site": "O", "mean": -2.05, "tensor": [[-2.31, -0.21, 0.39], [-0.11, -2.05, -0.6], [0.37, -0.71, -1.79]]}], "infrared_active_frequencies_cm-1": [109, 148, 149, 216, 231, 293, 338, 379, 477, 504, 527, 588, 612, 668], "permittivity_that_each_adds": [0.09, 2.02, 1.54, 0.07, 0.07, 0.08, 0.94, 0.0, 1.55, 0.47, 0.32, 0.15, 0.37, 0.16], "other_optical_frequencies_cm-1": [115, 151, 174, 212, 275, 335, 358, 361, 387, 396, 492, 514, 546, 586, 593, 613, 682, 715, 723, 749], "highest_polar_longitudinal_frequency_cm-1": 750}, "structure": {"cell": {"a": 5.102, "c": 9.535}, "sites": [["Tm", "2b", 0, 0, 0], ["Cr", "2c", "1/3", "2/3", 0.25], ["Te", "2d", "2/3", "1/3", 0.25], ["O", "12i", 0.009, 0.3621, 0.6384]], "relaxed_in": "r²SCAN+U (U = 1 eV on Cr)", "starting_structure": "a calculated one from the Materials Project"}, "ground_state": {"method": "r²SCAN+U", "program": "our DFT code", "energy_above_hull_meV_per_atom": 0, "magnetic_order_without_4f_moments": "antiferromagnetic"}, "notes_on_the_results": {"notes": ["Perturbation theory here doesn't take r²SCAN with spin, so the electronic permittivity is HSE06's, on the same structure. The field's k-mesh was a little too coarse. So HSE06's response is corrected by half of the change that PBEsol+U shows from that mesh to a converged one, since HSE06's electronic permittivity changed by about that share in our tests. Uncorrected, the mean electronic permittivity is 3.81.", "Of the 7.83 that the ions add to the mean permittivity, 2.02 comes from the vibration at 148 cm⁻¹ (kinetic energy 61% Tm, 17% Te and 15% O), 1.55 from that at 477 cm⁻¹ (82% O and 16% Cr) and 1.54 from that at 149 cm⁻¹ (54% Tm and 32% O). The polar vibrations' mean frequency, weighted by what each adds and taken over inverse squares, is 204 cm⁻¹.", "The lowest optical vibration's kinetic energy is 98% Tm, and the highest one's 81% O and 12% Te.", "The structure's symmetry forbids piezoelectricity.", "For comparison, the crystal was relaxed again and calculated wholly in PBEsol, with a U of 2.8 eV on Cr. Its volume there is 0.3% smaller. Its gap on the k-mesh is then 2.57 eV. That gives a mean electronic permittivity of 4.46 and a static one of 12.8, with the lowest vibration at 106 cm⁻¹. That relaxation, and any run in PBEsol with phonons or Berry phases, count in this record's times, but not in its values.", "The remaining notes are on the crystal's structure and ground state.", "Learned potentials relaxed some other structures of this formula and put them higher, and DFT didn't calculate them, so one may still be lower."]}, "run_times": {"this_property": ["Our DFT code, r²SCAN+U finite-difference Γ-point phonons with their ground state (36 atoms, 24 k-points, spin-polarised): 31 min on 16 vCPUs (AMD EPYC).", "Our DFT code, r²SCAN+U single point with Berry-phase polarisation, 28 runs (36 atoms, 45 k-points, spin-polarised): 24 to 66 s each on 16 vCPUs (AMD EPYC), summing to 23 min.", "Our DFT code, HSE06 single point (36 atoms, 12 k-points, spin-polarised): 6.2 min on 16 vCPUs (AMD EPYC).", "Our DFT code, HSE06 DFPT permittivity and Born charges with their ground state (36 atoms, 12 k-points, spin-polarised): 41 min on 32 vCPUs (AMD EPYC).", "Our DFT code, PBEsol+U single point (36 atoms, 24 k-points, spin-polarised): 53 s on 4 vCPUs (AMD EPYC).", "Our DFT code, PBEsol+U single point, 2 runs (36 atoms, 90 k-points, spin-polarised): 38 to 73 s each on 16 vCPUs (AMD EPYC).", "Our DFT code, PBEsol+U single point with band energies, 4 runs (36 atoms, 90 k-points, spin-polarised): from 44 s (bands at 10 k-points) to 70 s (bands at 47 k-points) on 16 vCPUs (AMD EPYC), summing to 3.8 min.", "Our DFT code, PBEsol+U DFPT permittivity and Born charges with their ground state, 2 runs (36 atoms, spin-polarised): 2.5 min (12 k-points) and 11 min (45 k-points, 96-point k-mesh for the field's response in a reduced basis) on 16 vCPUs (AMD EPYC).", "Our DFT code, PBEsol+U relaxation (36 atoms, 24 k-points, spin-polarised, 5 steps): 2.0 min on 16 vCPUs (AMD EPYC).", "Our DFT code, PBEsol+U DFPT Γ-point phonons, permittivity and Born charges with their ground state (36 atoms, 45 k-points, 96-point k-mesh for the field's response in a reduced basis, spin-polarised): 79 min on 16 vCPUs (AMD EPYC).", "Together these used 65 vCPU-hours."]}}